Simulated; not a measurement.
{"formula": "RhPd3In4", "space_group": "P4/mmm", "property": "magnetic ground state among collinear orders", "method": {"name": "r²SCAN", "program": "dft", "known_error": "On metals with no moment on V to Ni or in an f shell in our tests, it told rightly whether a magnet has a net moment or is an antiferromagnet in 4 of 7, gave moments to 7 of 18 that have no magnetic order, and made weak magnets' moments several times too large. Its competing phases and elements may have used any of our builds. Put on one zero, their energies agreed within 0.13 meV per atom in nine of ten, but about one magnetic run in fifty ended in another state."}, "notes": ["The moments are spins alone, and a site's is that within a sphere whose radius is about 0.4 of its atom's shortest bond."], "caution": "Some of these results are doubtful; see the notes after them.", "structure": {"cell": {"a": 3.215, "c": 13.306}, "sites": [["Rh", "1a", 0, 0, 0], ["Pd", "1b", 0, 0, 0.5], ["Pd", "2g", 0, 0, 0.2467], ["In", "2h", 0.5, 0.5, 0.1214], ["In", "2h", 0.5, 0.5, 0.3739]], "relaxed_in": "r²SCAN", "starting_structure": "a calculated one from the Alexandria database"}, "values": {"magnetic_order": "antiferromagnetic", "kind_of_order_is_decided_in_this_method": false, "net_moment_μB_per_formula_unit": 0.0, "site_moments_μB": {"Rh": [0.15, -0.15]}, "list_of_orders": [{"order": "the ground state's order (spins opposed in all of the Rh–Rh pairs at 13.31 Å)", "energy_meV_per_magnetic_atom": 0.0}, {"order": "parallel spins", "energy_meV_per_magnetic_atom": 0}, {"order": "no moments", "energy_meV_per_magnetic_atom": 4.1}]}, "ground_state": {"method": "r²SCAN", "program": "dft", "energy_above_hull_meV_per_atom": 13}, "notes_on_the_results": {"notes": ["By their coarse meshes of k-points, the list's energies can be several meV off.", "The magnetic order is undecided, since the lowest states are too close to rank with confidence. The values are for one of them. Spins are parallel out to 13.26 Å, and opposed in all of the Rh–Rh pairs at 13.31 Å and in none at 13.64 Å. The spins form alternating (001) layers, 13.3 Å apart. DFT often gives a metal weak moments that the real one lacks, so this one's may not be real.", "This is the lowest state found from seven collinear starts. The list's distances and energies, per Rh, are from rougher runs with fewer k-points, on the structure relaxed from parallel spins. With the full k-points, and relaxed only where that promised a gain, this state lies 0.3 meV per Rh below parallel spins. Relaxing this order promised next to no gain, so its structure is the one to which the parallel start relaxed."]}}